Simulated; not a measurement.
{"material": "In₀.₀₆₂₅Al₀.₉₃₇₅N/Al₀.₅Ga₀.₅N on GaN(0001)", "family": "junctions of wurtzite nitrides and oxides", "design": {"substrate": "GaN", "face": "0001", "first": "In0.0625Al0.9375N", "second": "Al0.5Ga0.5N"}, "junction": "In₀.₀₆₂₅Al₀.₉₃₇₅N/Al₀.₅Ga₀.₅N on GaN(0001)", "substrate": "GaN", "face": "0001", "method": "VASP. Each layer is strained to the substrate's lattice and relaxed in r²SCAN+rVV10. Its band edges are HSE06's, plus the shift that spin–orbit coupling gives the valence edge in r²SCAN. A superlattice of the two, relaxed in r²SCAN, lines them up. An alloy's conduction edge is the centre of its lowest unfolded valley.", "check_against_measurements": {"summary": "Against ten measured wurtzite junctions, all with GaN or ZnO as one side, changes in the barrier for holes were worse than predicting none. That comes from ScAlN on GaN, which missed a second-hand value (Jin et al., 2020, as quoted by Lonergan et al., 2026) by 0.79 eV. Our DFT code gives the same barrier within 0.01, and the cause is unchecked. Scandium was left out of these rules after that was seen. The other nine missed by 0.07 on average, where their measured barriers average only 0.11 and none is over 0.25, so they miss the bar too. Of four barriers for electrons, two came out at about half the measured value, and one at over twice it. Larger barriers are unchecked, and the gaps weren't scored.", "properties": {"barrier for electrons": {"bar": "missed, with only four measured junctions against the six needed, which were 0.18 eV off on barriers that average 0.33", "least_change_taken_as_resolved": "0.35 eV"}, "barrier for holes": {"bar": "missed, with an error in a change of 0.25 eV, or 0.09 without one junction with scandium, where predicting no change has 0.17 and the bar is half of that", "least_change_taken_as_resolved": "0.35 eV"}}, "failed": {"barrier for holes, counting one junction with scandium, which was then left out of the family": "an error in a change of 0.25 eV, against a bar of 0.09 and 0.17 for predicting no change"}}, "limits": "The atoms are at rest and the interfaces abrupt. Each layer is taken as coherent and uniform, whether or not it could be grown so. This method's gaps are mostly too small, by up to about 0.3 eV in cubic III–V compounds, 0.5 in cubic II–VI ones and 0.9 in ZnO, so it can close a narrow gap that is really open. On this polar face the layers' polarisation gives them fields. The barriers are the steps at the interfaces, without those. An alloy's small cell can split its top valence bands without any strain, which lifts its valence edge. The small cell also mixes the valleys, so the conduction edge can lie 0.3 eV above the cell's lowest level, and is then uncertain by about 0.1. The line-up is the mean over two cuts of the alloy's cell, of which the first is shown.", "definition": "A barrier is the step in energy that a carrier meets in passing from the first layer into the second, as the mean of the superlattice's two interfaces. For electrons it is the second layer's conduction edge less the first's, and for holes the first layer's valence edge less the second's.", "barriers_eV": {"HSE06": {"electrons": -0.39, "holes": -0.207}, "HSE06 with spin–orbit coupling": {"electrons": -0.39, "holes": -0.207}}, "alignment_as_calculated": "of type I, with both carriers in the second layer, though its smaller barrier is near enough to zero for the method's error to change the type", "fields_along_0001_in_the_superlattices_layers_MV_per_cm": [2.1, -2.5], "first_layer": {"material": "In0.0625Al0.9375N", "cell": "one special quasirandom structure of 32 atoms", "unstrained_a_by_Vegards_law_A": 3.129, "mean_strain_in_plane_percent": 1.69, "strain_along_growth_axis_percent": -0.89, "mean_tensile_stress_in_plane_GPa": 7.5, "mean_bond_lengths_A": {"Al–N": 1.911, "In–N": 2.098}, "band_gap_eV": {"HSE06": 4.718, "HSE06 with spin–orbit coupling": 4.718}, "HSE06_valleys_above_conduction_edge_eV": {"Γ": [0.0], "U": [1.27, 1.27, 1.27], "K": [1.58], "M": [1.94, 1.94, 1.94]}, "r2SCAN_splitting_of_top_two_valence_bands_by_strain_and_the_cells_low_symmetry_eV": 0.14, "structure_before_relaxing": {"cell_A": [[6.364, 0.0, 0.0], [-3.182, 5.511, 0.0], [0.0, 0.0, 9.933]], "symbols": ["In", "N", "Al", "N", "Al", "N", "Al", "N", "Al", "N", "Al", "N", "Al", "N", "Al", "N", "Al", "N", "Al", "N", "Al", "N", "Al", "N", "Al", "N", "Al", "N", "Al", "N", "Al", "N"], "positions_A": [[0.0, 1.837, 1.242], [0.0, 1.837, 3.104], [1.591, 0.919, 3.725], [1.591, 0.919, 0.621], [0.0, 1.837, 6.208], [0.0, 1.837, 8.071], [1.591, 0.919, 8.692], [1.591, 0.919, 5.588], [-1.591, 4.593, 1.242], [-1.591, 4.593, 3.104], [0.0, 3.674, 3.725], [0.0, 3.674, 0.621], [-1.591, 4.593, 6.208], [-1.591, 4.593, 8.071], [0.0, 3.674, 8.692], [0.0, 3.674, 5.588], [3.182, 1.837, 1.242], [3.182, 1.837, 3.104], [4.773, 0.919, 3.725], [4.773, 0.919, 0.621], [3.182, 1.837, 6.208], [3.182, 1.837, 8.071], [4.773, 0.919, 8.692], [4.773, 0.919, 5.588], [1.591, 4.593, 1.242], [1.591, 4.593, 3.104], [3.182, 3.674, 3.725], [3.182, 3.674, 0.621], [1.591, 4.593, 6.208], [1.591, 4.593, 8.071], [3.182, 3.674, 8.692], [3.182, 3.674, 5.588]]}, "structure_after_relaxing": {"cell_A": [[6.364, 0.0, 0.0], [-3.182, 5.511, 0.0], [0.0, 0.0, 9.945]], "symbols": ["In", "N", "Al", "N", "Al", "N", "Al", "N", "Al", "N", "Al", "N", "Al", "N", "Al", "N", "Al", "N", "Al", "N", "Al", "N", "Al", "N", "Al", "N", "Al", "N", "Al", "N", "Al", "N"], "positions_A": [[-0.0, 1.837, 1.216], [-0.0, 1.837, 3.35], [1.608, 0.909, 3.757], [1.719, 0.845, 0.572], [-0.0, 1.837, 6.182], [-0.0, 1.837, 8.109], [1.61, 0.907, 8.631], [1.604, 0.911, 5.653], [-1.579, 4.6, 1.208], [-1.586, 4.596, 3.134], [-0.0, 3.694, 3.757], [0.0, 3.822, 0.572], [-1.6, 4.588, 6.194], [-1.604, 4.585, 8.084], [0.0, 3.697, 8.631], [-0.0, 3.689, 5.653], [3.182, 1.823, 1.208], [3.182, 1.831, 3.134], [4.756, 0.909, 3.757], [4.645, 0.845, 0.572], [3.182, 1.847, 6.194], [3.182, 1.853, 8.084], [4.754, 0.907, 8.631], [4.76, 0.911, 5.653], [1.579, 4.6, 1.208], [1.586, 4.596, 3.134], [3.182, 3.674, 3.692], [3.182, 3.674, 0.655], [1.6, 4.588, 6.194], [1.604, 4.585, 8.084], [3.182, 3.674, 8.674], [3.182, 3.674, 5.6]]}}, "second_layer": {"material": "Al0.5Ga0.5N", "cell": "one special quasirandom structure of 32 atoms", "unstrained_a_by_Vegards_law_A": 3.142, "mean_strain_in_plane_percent": 1.27, "strain_along_growth_axis_percent": -0.5, "mean_tensile_stress_in_plane_GPa": 6.0, "mean_bond_lengths_A": {"Al–N": 1.906, "Ga–N": 1.957}, "band_gap_eV": {"HSE06": 4.12, "HSE06 with spin–orbit coupling": 4.121}, "HSE06_valleys_above_conduction_edge_eV": {"Γ": [0.0], "U": [1.61, 1.62, 1.62], "K": [2.23], "M": [2.25, 2.27, 2.3]}, "r2SCAN_splitting_of_top_two_valence_bands_by_strain_and_the_cells_low_symmetry_eV": 0.084, "structure_before_relaxing": {"cell_A": [[6.364, 0.0, 0.0], [-3.182, 5.511, 0.0], [0.0, 0.0, 10.075]], "symbols": ["Al", "N", "Al", "N", "Ga", "N", "Ga", "N", "Al", "N", "Al", "N", "Ga", "N", "Ga", "N", "Al", "N", "Ga", "N", "Al", "N", "Ga", "N", "Ga", "N", "Al", "N", "Ga", "N", "Al", "N"], "positions_A": [[0.0, 1.837, 1.259], [0.0, 1.837, 3.149], [1.591, 0.919, 3.778], [1.591, 0.919, 0.63], [0.0, 1.837, 6.297], [0.0, 1.837, 8.186], [1.591, 0.919, 8.816], [1.591, 0.919, 5.667], [-1.591, 4.593, 1.259], [-1.591, 4.593, 3.149], [0.0, 3.674, 3.778], [0.0, 3.674, 0.63], [-1.591, 4.593, 6.297], [-1.591, 4.593, 8.186], [0.0, 3.674, 8.816], [0.0, 3.674, 5.667], [3.182, 1.837, 1.259], [3.182, 1.837, 3.149], [4.773, 0.919, 3.778], [4.773, 0.919, 0.63], [3.182, 1.837, 6.297], [3.182, 1.837, 8.186], [4.773, 0.919, 8.816], [4.773, 0.919, 5.667], [1.591, 4.593, 1.259], [1.591, 4.593, 3.149], [3.182, 3.674, 3.778], [3.182, 3.674, 0.63], [1.591, 4.593, 6.297], [1.591, 4.593, 8.186], [3.182, 3.674, 8.816], [3.182, 3.674, 5.667]]}, "structure_after_relaxing": {"cell_A": [[6.364, 0.0, 0.0], [-3.182, 5.511, 0.0], [0.0, 0.0, 10.101]], "symbols": ["Al", "N", "Al", "N", "Ga", "N", "Ga", "N", "Al", "N", "Al", "N", "Ga", "N", "Ga", "N", "Al", "N", "Ga", "N", "Al", "N", "Ga", "N", "Ga", "N", "Al", "N", "Ga", "N", "Al", "N"], "positions_A": [[0.003, 1.836, 1.266], [0.034, 1.854, 3.161], [1.595, 0.919, 3.743], [1.593, 0.917, 0.713], [0.009, 1.838, 6.275], [0.005, 1.837, 8.224], [1.597, 0.92, 8.846], [1.63, 0.937, 5.647], [-1.597, 4.591, 1.264], [-1.597, 4.592, 3.171], [-0.006, 3.673, 3.743], [-0.037, 3.654, 0.701], [-1.593, 4.594, 6.276], [-1.627, 4.577, 8.237], [-0.005, 3.676, 8.846], [-0.002, 3.676, 5.636], [3.18, 1.844, 1.257], [3.146, 1.862, 3.148], [4.768, 0.926, 3.761], [4.771, 0.96, 0.695], [3.174, 1.842, 6.285], [3.175, 1.879, 8.19], [4.765, 0.925, 8.831], [4.736, 0.938, 5.715], [1.6, 4.587, 1.256], [1.596, 4.553, 3.208], [3.188, 3.669, 3.759], [3.223, 3.651, 0.635], [1.595, 4.584, 6.285], [1.625, 4.571, 8.251], [3.185, 3.668, 8.833], [3.185, 3.631, 5.653]]}}, "superlattice_before_relaxing": {"cell_A": [[6.364, 0.0, 0.0], [-3.182, 5.511, 0.0], [0.0, 0.0, 30.069]], "symbols": ["In", "N", "Al", "N", "Al", "N", "Al", "N", "Al", "N", "Al", "N", "Al", "N", "Al", "N", "Al", "N", "Al", "N", "Al", "N", "Al", "N", "Al", "N", "Al", "N", "Al", "N", "Al", "N", "In", "N", "Al", "N", "Al", "N", "Al", "N", "Al", "N", "Al", "N", "Al", "N", "Al", "N", "Al", "N", "Al", "N", "Ga", "N", "Ga", "N", "Al", "N", "Al", "N", "Ga", "N", "Ga", "N", "Al", "N", "Ga", "N", "Al", "N", "Ga", "N", "Ga", "N", "Al", "N", "Ga", "N", "Al", "N", "Al", "N", "Al", "N", "Al", "N", "Al", "N", "Al", "N", "Ga", "N", "Ga", "N", "Al", "N"], "positions_A": [[-0.0, 1.837, 1.216], [-0.0, 1.837, 3.35], [1.608, 0.909, 3.757], [1.719, 0.845, 0.572], [-0.0, 1.837, 6.182], [-0.0, 1.837, 8.109], [1.61, 0.907, 8.631], [1.604, 0.911, 5.653], [-1.579, 4.6, 1.208], [-1.586, 4.596, 3.134], [-0.0, 3.694, 3.757], [-0.0, 3.822, 0.572], [-1.6, 4.588, 6.194], [-1.604, 4.585, 8.084], [-0.0, 3.697, 8.631], [-0.0, 3.689, 5.653], [3.182, 1.823, 1.208], [3.182, 1.831, 3.134], [4.756, 0.909, 3.757], [4.645, 0.845, 0.572], [3.182, 1.847, 6.194], [3.182, 1.853, 8.084], [4.754, 0.907, 8.631], [4.76, 0.911, 5.653], [1.579, 4.6, 1.208], [1.586, 4.596, 3.134], [3.182, 3.674, 3.692], [3.182, 3.674, 0.655], [1.6, 4.588, 6.194], [1.604, 4.585, 8.084], [3.182, 3.674, 8.674], [3.182, 3.674, 5.6], [-0.0, 1.837, 11.161], [-0.0, 1.837, 13.295], [1.608, 0.909, 13.702], [1.719, 0.845, 10.517], [-1.579, 4.6, 11.153], [-1.586, 4.596, 13.079], [-0.0, 3.694, 13.702], [-0.0, 3.822, 10.517], [3.182, 1.823, 11.153], [3.182, 1.831, 13.079], [4.756, 0.909, 13.702], [4.645, 0.845, 10.517], [1.579, 4.6, 11.153], [1.586, 4.596, 13.079], [3.182, 3.674, 13.637], [3.182, 3.674, 10.6], [0.003, 1.836, 16.183], [0.034, 1.854, 18.079], [1.595, 0.919, 18.661], [1.593, 0.917, 15.63], [0.009, 1.838, 21.193], [0.005, 1.837, 23.142], [1.597, 0.92, 23.763], [1.63, 0.937, 20.565], [-1.597, 4.591, 16.182], [-1.597, 4.592, 18.089], [-0.006, 3.673, 18.661], [-0.037, 3.654, 15.619], [-1.593, 4.594, 21.194], [-1.627, 4.577, 23.154], [-0.005, 3.676, 23.763], [-0.002, 3.676, 20.554], [3.18, 1.844, 16.175], [3.146, 1.862, 18.066], [4.768, 0.926, 18.679], [4.771, 0.96, 15.613], [3.174, 1.842, 21.202], [3.175, 1.879, 23.108], [4.765, 0.925, 23.749], [4.736, 0.938, 20.633], [1.6, 4.587, 16.174], [1.596, 4.553, 18.125], [3.188, 3.669, 18.677], [3.223, 3.651, 15.552], [1.595, 4.584, 21.203], [1.625, 4.571, 23.169], [3.185, 3.668, 23.751], [3.185, 3.631, 20.571], [0.003, 1.836, 26.284], [0.034, 1.854, 28.18], [1.595, 0.919, 28.762], [1.593, 0.917, 25.731], [-1.597, 4.591, 26.282], [-1.597, 4.592, 28.189], [-0.006, 3.673, 28.762], [-0.037, 3.654, 25.719], [3.18, 1.844, 26.276], [3.146, 1.862, 28.167], [4.768, 0.926, 28.78], [4.771, 0.96, 25.713], [1.6, 4.587, 26.275], [1.596, 4.553, 28.226], [3.188, 3.669, 28.777], [3.223, 3.651, 25.653]]}, "superlattice_after_relaxing": {"cell_A": [[6.364, 0.0, 0.0], [-3.182, 5.511, 0.0], [0.0, 0.0, 30.069]], "symbols": ["In", "N", "Al", "N", "Al", "N", "Al", "N", "Al", "N", "Al", "N", "Al", "N", "Al", "N", "Al", "N", "Al", "N", "Al", "N", "Al", "N", "Al", "N", "Al", "N", "Al", "N", "Al", "N", "In", "N", "Al", "N", "Al", "N", "Al", "N", "Al", "N", "Al", "N", "Al", "N", "Al", "N", "Al", "N", "Al", "N", "Ga", "N", "Ga", "N", "Al", "N", "Al", "N", "Ga", "N", "Ga", "N", "Al", "N", "Ga", "N", "Al", "N", "Ga", "N", "Ga", "N", "Al", "N", "Ga", "N", "Al", "N", "Al", "N", "Al", "N", "Al", "N", "Al", "N", "Al", "N", "Ga", "N", "Ga", "N", "Al", "N"], "positions_A": [[0.013, 1.842, 1.225], [0.0, 1.837, 3.353], [1.605, 0.908, 3.767], [1.724, 0.844, 0.556], [-0.002, 1.836, 6.191], [-0.001, 1.836, 8.113], [1.61, 0.907, 8.641], [1.602, 0.91, 5.657], [-1.577, 4.601, 1.207], [-1.587, 4.596, 3.133], [-0.002, 3.693, 3.764], [-0.001, 3.824, 0.562], [-1.6, 4.587, 6.204], [-1.605, 4.584, 8.089], [-0.0, 3.696, 8.643], [-0.002, 3.688, 5.655], [3.176, 1.828, 1.221], [3.176, 1.832, 3.14], [4.754, 0.907, 3.758], [4.646, 0.849, 0.626], [3.181, 1.846, 6.202], [3.182, 1.852, 8.088], [4.753, 0.906, 8.644], [4.759, 0.91, 5.652], [1.58, 4.593, 1.215], [1.584, 4.591, 3.137], [3.181, 3.675, 3.702], [3.185, 3.673, 0.645], [1.598, 4.588, 6.202], [1.604, 4.585, 8.088], [3.181, 3.674, 8.685], [3.181, 3.674, 5.605], [0.001, 1.836, 11.176], [0.003, 1.835, 13.303], [1.609, 0.906, 13.718], [1.719, 0.845, 10.522], [-1.579, 4.6, 11.162], [-1.586, 4.597, 13.083], [-0.004, 3.693, 13.714], [0.001, 3.821, 10.525], [3.181, 1.822, 11.165], [3.181, 1.83, 13.087], [4.756, 0.911, 13.716], [4.645, 0.844, 10.526], [1.579, 4.599, 11.169], [1.587, 4.595, 13.095], [3.187, 3.673, 13.655], [3.181, 3.674, 10.606], [0.003, 1.838, 16.147], [0.034, 1.857, 18.059], [1.592, 0.921, 18.65], [1.605, 0.908, 15.616], [0.009, 1.837, 21.184], [0.005, 1.837, 23.138], [1.597, 0.921, 23.756], [1.629, 0.938, 20.558], [-1.595, 4.593, 16.185], [-1.598, 4.593, 18.092], [-0.008, 3.671, 18.653], [-0.038, 3.672, 15.602], [-1.594, 4.595, 21.183], [-1.625, 4.578, 23.149], [-0.005, 3.675, 23.755], [-0.003, 3.674, 20.55], [3.178, 1.841, 16.174], [3.145, 1.864, 18.066], [4.77, 0.929, 18.666], [4.759, 0.951, 15.606], [3.174, 1.841, 21.191], [3.175, 1.877, 23.101], [4.766, 0.926, 23.741], [4.737, 0.94, 20.626], [1.597, 4.588, 16.183], [1.595, 4.553, 18.132], [3.188, 3.669, 18.672], [3.221, 3.654, 15.562], [1.593, 4.585, 21.193], [1.624, 4.572, 23.165], [3.186, 3.667, 23.734], [3.184, 3.631, 20.57], [0.004, 1.837, 26.289], [0.036, 1.858, 28.2], [1.613, 0.906, 28.738], [1.592, 0.918, 25.731], [-1.601, 4.587, 26.264], [-1.604, 4.587, 28.169], [-0.006, 3.697, 28.747], [-0.036, 3.652, 25.717], [3.18, 1.849, 26.261], [3.147, 1.874, 28.154], [4.751, 0.914, 28.755], [4.774, 0.961, 25.713], [1.606, 4.583, 26.257], [1.605, 4.547, 28.208], [3.19, 3.673, 28.784], [3.224, 3.65, 25.635]]}, "run_times": ["r²SCAN+rVV10 relaxation of a strained layer in VASP, 2 runs (32 atoms): 1,066 to 1,321 s each on 16 vCPUs (Intel Xeon).", "r²SCAN and HSE06 levels of a strained layer in VASP, 2 runs (32 atoms): 940 to 1,725 s each on 16 vCPUs (AMD EPYC, Intel Xeon).", "r²SCAN levels of a strained layer, without and with spin–orbit coupling, in VASP, 2 runs (32 atoms): 474 to 636 s each on 16 vCPUs (AMD EPYC, Intel Xeon).", "r²SCAN relaxation of the superlattice in VASP, 2 runs (96 atoms): 802 to 842 s each on 60 vCPUs (AMD EPYC, Intel Xeon)."]}